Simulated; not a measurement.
{"formula": "Mg2Hf3Zr2", "space_group": "Cmmm", "property": "relaxed structure and formation energy", "method": {"name": "r²SCAN", "program": "dft", "known_error": "On alloys and other crystals with few anions or none in our tests, it missed measured formation enthalpies by 0.05 eV per atom and volumes by 1.5% on average. Its competing phases and elements may have used any of our builds. Put on one zero, their energies agreed within 0.13 meV per atom in nine of ten, but about one magnetic run in fifty ended in another state."}, "notes": ["A learned potential took the relaxation's first steps, and DFT finished it. No distortion of lower symmetry was looked for, except any that an order of spins or orbitals brings, so the crystal may be unstable against one.", "The values with spin–orbit coupling rest on a further run, with no atom moved. All the others leave it out.", "The hull is built from a list of measured and predicted phases of these elements, in the same method. Most of those were relaxed by a learned potential and then loosely by DFT, which in a few left the potential's cell as it was.", "In our tests the cohesive energies of 22 transition metals missed by 0.4 eV per atom on average, and a compound carries its elements' errors in proportion.", "The states at the Fermi level are averaged over about 0.1 eV.", "A label such as Hf1 counts that element's sites, in the structure's order.", "The formation energy is relative to hcp Mg, hcp Hf and ω-Zr (lower in r²SCAN than its usual form).", "Our list of phases has no other structure of this formula, so none was compared."], "values": {"formation_energy_eV_per_atom": 0.058, "energy_above_hull_meV_per_atom": 75, "cohesive_energy_eV_per_atom": 4.78, "band_gap_eV": 0.0, "states_at_fermi_level_per_eV_per_atom": 0.84, "unenhanced_sommerfeld_coefficient_mJ_per_K2_per_mol_of_atoms": 1.97, "density_g_per_cm3": 7.8, "volume_Å3_per_atom": 23.32, "magnetic_order": "none", "formation_energy_with_spin_orbit_eV_per_atom": 0.055, "band_gap_with_spin_orbit_eV": 0.0, "states_at_fermi_level_with_spin_orbit_per_eV_per_atom": 0.83, "dimensions_of_bonding": 3, "is_polar": false, "nearest_neighbours_Å": {"Hf–Hf": 3.12, "Mg–Mg": 3.12, "Zr–Zr": 3.12}, "neighbours": {"Mg": "6 Mg (2 at 3.12, 2 at 3.14 and 2 at 3.17 Å) and 4 Zr at 3.31 Å", "Hf1": "12 Hf (2 at 3.12, 2 at 3.14 and 8 at 3.17 Å) [cuboctahedron]", "Hf2": "8 Hf (2 at 3.12, 2 at 3.14 and 4 at 3.17 Å) and 4 Zr at 3.14 Å [cuboctahedron]", "Zr": "4 Zr (2 at 3.12 and 2 at 3.14 Å), 4 Hf at 3.14 Å and 4 Mg at 3.31 Å [cuboctahedron]"}, "lowest_mixture_of_other_formulas": [{"formula": "MgHf", "space_group": "P4/nmm", "share_of_atoms": 0.571, "formation_energy_eV_per_atom": -0.007, "structure_is_from": "Alexandria"}, {"formula": "HfZr2", "space_group": "P6/mmm", "share_of_atoms": 0.429, "formation_energy_eV_per_atom": -0.03, "structure_is_from": "OQMD"}], "energy_above_that_mixture_meV_per_atom": 75}, "structure": {"cell": {"a": 3.14, "b": 33.334, "c": 3.118}, "sites": [["Mg", "4i", 0, 0.2087, 0], ["Hf", "2c", 0.5, 0, 0.5], ["Hf", "4i", 0, 0.0679, 0], ["Zr", "4j", 0, 0.3654, 0.5]], "relaxed_in": "r²SCAN", "before_relaxation": {"source": "a calculated one from the Alexandria database", "space_group": "Cmmm", "cell": {"a": 3.135, "b": 33.314, "c": 3.129}, "sites": [["Mg", "4i", 0, 0.2086, 0], ["Hf", "2c", 0.5, 0, 0.5], ["Hf", "4i", 0, 0.0677, 0], ["Zr", "4j", 0, 0.3654, 0.5]]}}, "notes_on_the_results": {"notes": ["No lower state came from starting with parallel or opposed spins."]}, "run_times": {"relaxation_and_ground_state": ["The learned potential PET-MAD, first guess at the structure, which DFT may not use (7 atoms): 10 s on 4 vCPUs (AMD EPYC).", "r²SCAN single point, 10 runs (7 atoms): from 8 s (324 k-points, light settings) to 32 s (240 k-points, spin-polarised, light settings) on 4 vCPUs, summing to 3.8 min.", "r²SCAN single point, 4 runs (14 atoms, spin-polarised, light settings): from 16 s (120 k-points) to 48 s (144 k-points) on 16 vCPUs, summing to 1.9 min.", "r²SCAN relaxation (7 atoms, 240 k-points, 5 steps): 6 s on 16 vCPUs (AMD EPYC).", "r²SCAN single point with band energies (7 atoms, 280 k-points, bands at 263 k-points): 15 s on 16 vCPUs (Intel Xeon).", "r²SCAN single point with density of states (7 atoms, 108 k-points, 864-point k-mesh for the density of states): 26 s on 4 vCPUs (Intel Xeon).", "r²SCAN+SOC single point with density of states (7 atoms, 108 k-points, 864-point k-mesh for the density of states): 45 s on 16 vCPUs (Intel Xeon).", "Together these used 66 vCPU-minutes."]}}